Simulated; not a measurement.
{"formula": "HfTiRh2", "space_group": "P4/mmm", "property": "orbital make-up of the electronic states", "method": {"name": "r²SCAN, with Löwdin's projections of the states", "program": "our DFT code", "known_error": "In our tests on 61 crystals, our DFT code and VASP agreed within 0.05 eV on a centre and 1 point on a share nine times in ten, but another choice of orbitals often changes a share by 10 to 60% of itself, and typically moves a centre by 0.1 eV, or by 0.3 for an early metal's d and 0.7 for a metal's p."}, "notes": ["Our DFT code projects the states on free atoms' orbitals, made orthogonal by Löwdin's method, and our own script averages over energy, so counts and shares are approximate.", "A shell's centre is the mean energy of the middle 80% of its filled states, over all its element's atoms, and its marks are the means around their 10% and 90% points. Its count includes its share of the bonds, so a formally empty shell has one too.", "Energies are from the Fermi level, and states are counted down to −12 eV, or −17 for Hf 5d and Ti 3d. A shell may have gaps between its marks, so its centre is a mean and needn't be a level. Weight in a distant band can pull a mark far out, and the centre too.", "Densities of states are of both spins, and are converged to about 5%, except beside narrow peaks and in dips. Those at the Fermi level are averaged over about 0.1 eV, so beside a steep edge they take in its tail.", "The rest of the states lies in shells that aren't named, such as most elements' outer s, or in no orbital, as between the atoms. Most metals' empty p shells aren't projected on, so their neighbours' counts and shares take in part of that weight.", "These states are calculated without spin–orbit coupling, which would split Hf 5d."], "values": {"filled_shells": {"Hf 5d": {"electrons_per_atom": 2.9, "centre_eV": -2.66, "lower_mark_eV": -4.9, "upper_mark_eV": -0.2}, "Ti 3d": {"electrons_per_atom": 2.7, "centre_eV": -2.85, "lower_mark_eV": -4.8, "upper_mark_eV": -0.3}, "Rh 4d": {"electrons_per_atom": 8.3, "centre_eV": -3.34, "lower_mark_eV": -4.8, "upper_mark_eV": -1.8}}, "states_at_the_fermi_level_per_eV_per_atom": 0.89, "mean_states_per_eV_per_atom_in_ranges_from_the_fermi_level": {"−1.5 to 0 eV": 0.53, "−0.3 to 0 eV": 0.87, "0 to 0.3 eV": 0.79, "0 to 1.5 eV": 1.15}, "shares_at_the_fermi_level_percent": {"Hf 5d": 35, "Ti 3d": 30, "Rh 4d": 23, "the rest": 12}, "states_at_the_fermi_level_per_eV_per_atom_of_its_element": {"Hf 5d": 1.22, "Ti 3d": 1.06, "Rh 4d": 0.41}}, "structure": {"cell": {"a": 3.018, "c": 6.976}, "sites": [["Hf", "1a", 0, 0, 0], ["Ti", "1b", 0, 0, 0.5], ["Rh", "2h", 0.5, 0.5, 0.2778]], "relaxed_in": "r²SCAN", "starting_structure": "a calculated one from the Alexandria database"}, "ground_state": {"method": "r²SCAN", "program": "our DFT code", "energy_above_hull_meV_per_atom": 61, "magnetic_order": "none"}, "notes_on_the_results": {"notes": ["Within 1.5 eV of the Fermi level the density of states, per eV and atom and averaged over about 0.1 eV, is highest (1.62) at the upper end of that range. Within 1.5 eV of the Fermi level it is lowest (0.38) at −1.35 eV."]}, "run_times": {"this_property": ["Our DFT code, r²SCAN single point with density of states (4 atoms, 720 k-points, 4,840-point k-mesh for the density of states): 27 s on 4 vCPUs (Intel Xeon)."]}}